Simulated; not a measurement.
{"material": "amorphous Dy₀.₆Er₀.₄O₁.₅ on 4H-SiC", "family": "amorphous insulators on GaN and silicon carbide", "design": {"channel": "4H-SiC", "host": "Dy", "guest": "Er", "share": 0.4, "nitrogen": 0}, "what": "one periodic stack of amorphous Dy₀.₆Er₀.₄O₁.₅ and 4H-SiC(0001), with two interfaces", "formula": "Dy23Er15C120H24O69Si120", "method": "Quenched from the melt with the learned potential PET-MAD, and partly relaxed in r²SCAN (our DFT code) with the channel's inner planes held. The barriers use this stack's line-up, HSE06 edges for the channel, and dielectric-dependent PBE0 edges for the vibrating glass. The channel is two mirrored halves, whose backs are capped with hydrogen and face each other across a gap.", "check_against_measurements": {"summary": "Barriers for holes were compared with 18 photoemission values from three groups, mostly of simple oxides on GaN. A change of insulator within one group's values was 0.63 eV off, against 1.03 eV for predicting no change, but among the metal oxides alone it was hardly better than predicting no change. Barriers for electrons failed the same check (1.6 eV off, no better than no change), and oxynitrides, the interface's own dipole and the other properties are unchecked.", "properties": {"barrier for holes": {"bar": "missed, with an error in a change of 0.63 eV, where 0.5 was allowed and predicting no change gives 1.03", "least_change_taken_as_resolved": "0.65 eV"}}, "failed": {"barrier for electrons": "an error in a change of 1.63 eV, against a bar of 0.50 and 1.60 for predicting no change"}}, "known_limit": "Against 12 measured cases on GaN and SiC, ten of this method's conduction edges were within about 0.8 eV, as often high as low. MgO's was about 3 eV too low, and that of an oxide of Al and Ti 1.5 eV too high. So a change in the barrier for electrons between insulators was no better than predicting none. Where our DFT code holds a lanthanide's 4f shell in the core, it uses pslibrary's PAW files with an added f projector. That projector was set by agreement with VASP, so a repeat in VASP isn't wholly independent.", "caveats": ["The learned potential treated Dy as Y. DFT has Dy with its 4f shell in the core, so the edges leave out any 4f levels.", "The learned potential treated Er as Y. DFT has Er with its 4f shell in the core, so the edges leave out any 4f levels.", "By our own rule, a cell is partly crystallised if its cations' strongest Bragg peak is over half a perfect crystal's. Glassy ones have 0.15 to 0.4 of it, and some lie between.", "The hybrid's gaps of these glasses can miss those of real films by about 2 eV either way. Silica's is 9.9 eV against a measured 8.9 (Afanas'ev and Stesmans, 2000), and MgO's barriers on GaN are 2.3 eV for holes and 0.1 for electrons, against a measured 1.2 and 2.8 (Supardan and colleagues, 2019)."], "quench_ps": 13.8, "partly_crystallised": false, "strongest_bragg_peak_of_the_cations": 0.446, "barriers_ev": {"electrons": 0.332, "holes": 2.114}, "r2scan_gap_at_one_k_point_ev": 1.922, "largest_force_left_ev_angstrom": 0.52, "structure_from_learned_potential": {"lattice_angstrom": [[9.228, 5.328, 0.0], [-9.228, 5.328, 0.0], [0.0, 0.0, 45.364]], "sites_fractional": [["Si", 0.9942, 0.495, 0.6048], ["Si", 0.1637, 0.8326, 0.6064], ["Si", 0.9975, 0.0024, 0.6051], ["Si", 0.1604, 0.3324, 0.604], ["Si", 0.337, 0.671, 0.604], ["Si", 0.3273, 0.1696, 0.605], ["Si", 0.4947, 0.4983, 0.6024], ["Si", 0.6675, 0.8325, 0.604], ["Si", 0.497, 0.0044, 0.6038], ["Si", 0.6647, 0.3336, 0.6032], ["Si", 0.8348, 0.6667, 0.6047], ["Si", 0.8234, 0.1602, 0.6034], ["C", 0.1647, 0.6655, 0.5918], ["C", 0.3282, 0.0008, 0.5915], ["C", 0.1631, 0.1678, 0.5903], ["C", 0.3286, 0.5003, 0.59], ["C", 0.5018, 0.8377, 0.5905], ["C", 0.4965, 0.3319, 0.59], ["C", 0.6662, 0.6651, 0.5905], ["C", 0.8313, 0.998, 0.5899], ["C", 0.6622, 0.167, 0.5893], ["C", 0.8322, 0.5005, 0.5903], ["C", 0.9993, 0.8348, 0.5914], ["C", 0.9936, 0.3299, 0.5904], ["Si", 0.1661, 0.6665, 0.5493], ["Si", 0.332, 0.0, 0.5492], ["Si", 0.166, 0.1666, 0.5487], ["Si", 0.3321, 0.5, 0.5484], ["Si", 0.5006, 0.8344, 0.5487], ["Si", 0.4992, 0.3326, 0.5485], ["Si", 0.6671, 0.6666, 0.5487], ["Si", 0.8331, 0.9995, 0.5486], ["Si", 0.6658, 0.1665, 0.5482], ["Si", 0.8334, 0.5003, 0.5486], ["Si", 0.0001, 0.8337, 0.5492], ["Si", 0.9989, 0.3328, 0.5487], ["C", 0.1667, 0.5, 0.5348], ["C", 0.3333, 0.8333, 0.5348], ["C", 0.1667, 1.0, 0.5348], ["C", 0.3333, 0.3333, 0.5348], ["C", 0.5, 0.6667, 0.5348], ["C", 0.5, 0.1667, 0.5348], ["C", 0.6667, 0.5, 0.5348], ["C", 0.8333, 0.8333, 0.5348], ["C", 0.6667, 1.0, 0.5348], ["C", 0.8333, 0.3333, 0.5348], ["C", 0.0, 0.6667, 0.5348], ["C", 0.0, 0.1667, 0.5348], ["Si", 0.1667, 0.5, 0.4931], ["Si", 0.3333, 0.8333, 0.4931], ["Si", 0.1667, 1.0, 0.4931], ["Si", 0.3333, 0.3333, 0.4931], ["Si", 0.5, 0.6667, 0.4931], ["Si", 0.5, 0.1667, 0.4931], ["Si", 0.6667, 0.5, 0.4931], ["Si", 0.8333, 0.8333, 0.4931], ["Si", 0.6667, 1.0, 0.4931], ["Si", 0.8333, 0.3333, 0.4931], ["Si", 0.0, 0.6667, 0.4931], ["Si", 0.0, 0.1667, 0.4931], ["C", 0.1667, 0.6667, 0.4792], ["C", 0.3333, 0.0, 0.4792], ["C", 0.1667, 0.1667, 0.4792], ["C", 0.3333, 0.5, 0.4792], ["C", 0.5, 0.8333, 0.4792], ["C", 0.5, 0.3333, 0.4792], ["C", 0.6667, 0.6667, 0.4792], ["C", 0.8333, 0.0, 0.4792], ["C", 0.6667, 0.1667, 0.4792], ["C", 0.8333, 0.5, 0.4792], ["C", 0.0, 0.8333, 0.4792], ["C", 0.0, 0.3333, 0.4792], ["Si", 0.1667, 0.6667, 0.4376], ["Si", 0.3333, 0.0, 0.4376], ["Si", 0.1667, 0.1667, 0.4376], ["Si", 0.3333, 0.5, 0.4376], ["Si", 0.5, 0.8333, 0.4376], ["Si", 0.5, 0.3333, 0.4376], ["Si", 0.6667, 0.6667, 0.4376], ["Si", 0.8333, 0.0, 0.4376], ["Si", 0.6667, 0.1667, 0.4376], ["Si", 0.8333, 0.5, 0.4376], ["Si", 0.0, 0.8333, 0.4376], ["Si", 0.0, 0.3333, 0.4376], ["C", 1.0, 0.5, 0.4238], ["C", 0.1667, 0.8333, 0.4238], ["C", 0.0, 0.0, 0.4238], ["C", 0.1667, 0.3333, 0.4238], ["C", 0.3333, 0.6667, 0.4238], ["C", 0.3333, 0.1667, 0.4238], ["C", 0.5, 0.5, 0.4238], ["C", 0.6667, 0.8333, 0.4238], ["C", 0.5, 1.0, 0.4238], ["C", 0.6667, 0.3333, 0.4238], ["C", 0.8333, 0.6667, 0.4238], ["C", 0.8333, 0.1667, 0.4238], ["Si", 1.0, 0.5, 0.3821], ["Si", 0.1667, 0.8333, 0.3821], ["Si", 0.0, 0.0, 0.3821], ["Si", 0.1667, 0.3333, 0.3821], ["Si", 0.3333, 0.6667, 0.3821], ["Si", 0.3333, 0.1667, 0.3821], ["Si", 0.5, 0.5, 0.3821], ["Si", 0.6667, 0.8333, 0.3821], ["Si", 0.5, 1.0, 0.3821], ["Si", 0.6667, 0.3333, 0.3821], ["Si", 0.8333, 0.6667, 0.3821], ["Si", 0.8333, 0.1667, 0.3821], ["C", 0.1667, 0.6667, 0.3682], ["C", 0.3333, 0.0, 0.3682], ["C", 0.1667, 0.1667, 0.3682], ["C", 0.3333, 0.5, 0.3682], ["C", 0.5, 0.8333, 0.3682], ["C", 0.5, 0.3333, 0.3682], ["C", 0.6667, 0.6667, 0.3682], ["C", 0.8333, 0.0, 0.3682], ["C", 0.6667, 0.1667, 0.3682], ["C", 0.8333, 0.5, 0.3682], ["C", 0.0, 0.8333, 0.3682], ["C", 0.0, 0.3333, 0.3682], ["H", 0.1667, 0.6667, 0.3446], ["H", 0.3333, 0.0, 0.3446], ["H", 0.1667, 0.1667, 0.3446], ["H", 0.3333, 0.5, 0.3446], ["H", 0.5, 0.8333, 0.3446], ["H", 0.5, 0.3333, 0.3446], ["H", 0.6667, 0.6667, 0.3446], ["H", 0.8333, 0.0, 0.3446], ["H", 0.6667, 0.1667, 0.3446], ["H", 0.8333, 0.5, 0.3446], ["H", 0.0, 0.8333, 0.3446], ["H", 0.0, 0.3333, 0.3446], ["Si", 0.002, 0.5067, 0.9994], ["Si", 0.1714, 0.838, 0.9998], ["Si", 0.0023, 0.0009, 0.9978], ["Si", 0.1688, 0.338, 0.0081], ["Si", 0.3387, 0.676, 0.9988], ["Si", 0.3384, 0.1728, 0.9985], ["Si", 0.5044, 0.5051, 0.9993], ["Si", 0.6696, 0.8356, 0.9989], ["Si", 0.505, 0.0063, 0.9996], ["Si", 0.6674, 0.3349, 0.9995], ["Si", 0.8339, 0.6691, 0.9984], ["Si", 0.837, 0.1703, 0.9985], ["C", 0.1699, 0.6701, 0.0136], ["C", 0.3365, 0.0062, 0.0134], ["C", 0.1684, 0.169, 0.0128], ["C", 0.3362, 0.5059, 0.0135], ["C", 0.504, 0.8374, 0.0137], ["C", 0.5012, 0.3367, 0.0136], ["C", 0.6693, 0.6699, 0.0136], ["C", 0.8374, 0.0032, 0.0126], ["C", 0.6719, 0.171, 0.0137], ["C", 0.835, 0.5033, 0.0134], ["C", 0.002, 0.8359, 0.013], ["C", 0.0017, 0.3386, 0.0138], ["Si", 0.1672, 0.6677, 0.0552], ["Si", 0.3343, 0.0014, 0.0551], ["Si", 0.1668, 0.1657, 0.0558], ["Si", 0.3346, 0.502, 0.0561], ["Si", 0.5008, 0.8343, 0.0551], ["Si", 0.5006, 0.3336, 0.0551], ["Si", 0.6676, 0.6673, 0.0551], ["Si", 0.8334, 0.9999, 0.0547], ["Si", 0.6674, 0.167, 0.0551], ["Si", 0.8335, 0.501, 0.055], ["Si", 0.9996, 0.8333, 0.0548], ["Si", 0.9992, 0.3342, 0.0562], ["C", 0.1667, 0.5, 0.0693], ["C", 0.3333, 0.8333, 0.0693], ["C", 0.1667, 1.0, 0.0693], ["C", 0.3333, 0.3333, 0.0693], ["C", 0.5, 0.6667, 0.0693], ["C", 0.5, 0.1667, 0.0693], ["C", 0.6667, 0.5, 0.0693], ["C", 0.8333, 0.8333, 0.0693], ["C", 0.6667, 1.0, 0.0693], ["C", 0.8333, 0.3333, 0.0693], ["C", 0.0, 0.6667, 0.0693], ["C", 0.0, 0.1667, 0.0693], ["Si", 0.1667, 0.5, 0.111], ["Si", 0.3333, 0.8333, 0.111], ["Si", 0.1667, 1.0, 0.111], ["Si", 0.3333, 0.3333, 0.111], ["Si", 0.5, 0.6667, 0.111], ["Si", 0.5, 0.1667, 0.111], ["Si", 0.6667, 0.5, 0.111], ["Si", 0.8333, 0.8333, 0.111], ["Si", 0.6667, 1.0, 0.111], ["Si", 0.8333, 0.3333, 0.111], ["Si", 0.0, 0.6667, 0.111], ["Si", 0.0, 0.1667, 0.111], ["C", 0.1667, 0.6667, 0.1249], ["C", 0.3333, 0.0, 0.1249], ["C", 0.1667, 0.1667, 0.1249], ["C", 0.3333, 0.5, 0.1249], ["C", 0.5, 0.8333, 0.1249], ["C", 0.5, 0.3333, 0.1249], ["C", 0.6667, 0.6667, 0.1249], ["C", 0.8333, 0.0, 0.1249], ["C", 0.6667, 0.1667, 0.1249], ["C", 0.8333, 0.5, 0.1249], ["C", 0.0, 0.8333, 0.1249], ["C", 0.0, 0.3333, 0.1249], ["Si", 0.1667, 0.6667, 0.1665], ["Si", 0.3333, 0.0, 0.1665], ["Si", 0.1667, 0.1667, 0.1665], ["Si", 0.3333, 0.5, 0.1665], ["Si", 0.5, 0.8333, 0.1665], ["Si", 0.5, 0.3333, 0.1665], ["Si", 0.6667, 0.6667, 0.1665], ["Si", 0.8333, 0.0, 0.1665], ["Si", 0.6667, 0.1667, 0.1665], ["Si", 0.8333, 0.5, 0.1665], ["Si", 0.0, 0.8333, 0.1665], ["Si", 0.0, 0.3333, 0.1665], ["C", 1.0, 0.5, 0.1803], ["C", 0.1667, 0.8333, 0.1803], ["C", 0.0, 0.0, 0.1803], ["C", 0.1667, 0.3333, 0.1803], ["C", 0.3333, 0.6667, 0.1803], ["C", 0.3333, 0.1667, 0.1803], ["C", 0.5, 0.5, 0.1803], ["C", 0.6667, 0.8333, 0.1803], ["C", 0.5, 1.0, 0.1803], ["C", 0.6667, 0.3333, 0.1803], ["C", 0.8333, 0.6667, 0.1803], ["C", 0.8333, 0.1667, 0.1803], ["Si", 1.0, 0.5, 0.222], ["Si", 0.1667, 0.8333, 0.222], ["Si", 0.0, 0.0, 0.222], ["Si", 0.1667, 0.3333, 0.222], ["Si", 0.3333, 0.6667, 0.222], ["Si", 0.3333, 0.1667, 0.222], ["Si", 0.5, 0.5, 0.222], ["Si", 0.6667, 0.8333, 0.222], ["Si", 0.5, 1.0, 0.222], ["Si", 0.6667, 0.3333, 0.222], ["Si", 0.8333, 0.6667, 0.222], ["Si", 0.8333, 0.1667, 0.222], ["C", 0.1667, 0.6667, 0.2359], ["C", 0.3333, 0.0, 0.2359], ["C", 0.1667, 0.1667, 0.2359], ["C", 0.3333, 0.5, 0.2359], ["C", 0.5, 0.8333, 0.2359], ["C", 0.5, 0.3333, 0.2359], ["C", 0.6667, 0.6667, 0.2359], ["C", 0.8333, 0.0, 0.2359], ["C", 0.6667, 0.1667, 0.2359], ["C", 0.8333, 0.5, 0.2359], ["C", 0.0, 0.8333, 0.2359], ["C", 0.0, 0.3333, 0.2359], ["H", 0.1667, 0.6667, 0.2595], ["H", 0.3333, 0.0, 0.2595], ["H", 0.1667, 0.1667, 0.2595], ["H", 0.3333, 0.5, 0.2595], ["H", 0.5, 0.8333, 0.2595], ["H", 0.5, 0.3333, 0.2595], ["H", 0.6667, 0.6667, 0.2595], ["H", 0.8333, 0.0, 0.2595], ["H", 0.6667, 0.1667, 0.2595], ["H", 0.8333, 0.5, 0.2595], ["H", 0.0, 0.8333, 0.2595], ["H", 0.0, 0.3333, 0.2595], ["O", 0.5983, 0.0218, 0.862], ["O", 0.1796, 0.8382, 0.9641], ["O", 0.0527, 0.477, 0.9047], ["O", 0.342, 0.1826, 0.8966], ["Dy", 0.1708, 0.6365, 0.6695], ["Dy", 0.5467, 0.1868, 0.8885], ["O", 0.6234, 0.9683, 0.7373], ["Dy", 0.6923, 0.1548, 0.8236], ["Er", 0.3648, 0.8505, 0.8622], ["O", 0.5321, 0.6833, 0.7624], ["O", 0.9763, 0.2296, 0.8579], ["Dy", 0.8173, 0.4488, 0.6771], ["O", 0.0324, 0.747, 0.9118], ["O", 0.8343, 0.2714, 0.6961], ["O", 0.4092, 0.4826, 0.8536], ["O", 0.8007, 0.1391, 0.6386], ["O", 0.6679, 0.6267, 0.8155], ["O", 0.5968, 0.2868, 0.8405], ["Er", 0.7995, 0.9765, 0.8653], ["O", 0.6658, 0.3316, 0.6392], ["Dy", 0.422, 0.5097, 0.8047], ["O", 0.4926, 0.5085, 0.9643], ["O", 0.9299, 0.0195, 0.7008], ["Er", 0.011, 0.8641, 0.6741], ["O", 0.2301, 0.2464, 0.8174], ["O", 0.158, 0.8257, 0.6427], ["O", 0.0031, 0.6221, 0.6979], ["O", 0.0367, 0.9965, 0.8977], ["O", 0.7673, 0.7647, 0.8825], ["Er", 0.2096, 0.9963, 0.929], ["O", 0.541, 0.7058, 0.6979], ["Dy", 0.9462, 0.2388, 0.9204], ["O", 0.9975, 0.0109, 0.6411], ["O", 0.0007, 0.5084, 0.9633], ["Dy", 0.4016, 0.3596, 0.9296], ["O", 0.9839, 0.4844, 0.6412], ["O", 0.7414, 0.9731, 0.8117], ["O", 0.8137, 0.7148, 0.703], ["O", 0.8627, 0.1899, 0.9635], ["O", 0.5214, 0.152, 0.7153], ["Dy", 0.9579, 0.1904, 0.6702], ["Er", 0.5306, 0.8704, 0.7844], ["Er", 0.1601, 0.6447, 0.8021], ["O", 0.9753, 0.9587, 0.8388], ["O", 0.8413, 0.6662, 0.6415], ["Er", 0.3214, 0.3803, 0.6731], ["O", 0.1971, 0.3261, 0.9069], ["O", 0.7784, 0.297, 0.9011], ["O", 0.6745, 0.8354, 0.9628], ["O", 0.1419, 0.6245, 0.8515], ["O", 0.5734, 0.413, 0.6888], ["O", 0.2876, 0.2585, 0.7127], ["Dy", 0.0397, 0.2655, 0.803], ["O", 0.3435, 0.8038, 0.6992], ["O", 0.3243, 0.1838, 0.6415], ["Er", 0.7474, 0.4738, 0.8], ["O", 0.2963, 0.7692, 0.7622], ["Er", 0.8468, 0.8334, 0.8026], ["Dy", 0.8082, 0.4806, 0.9337], ["O", 0.2183, 0.4861, 0.6956], ["Dy", 0.5255, 0.8673, 0.6687], ["Dy", 0.5355, 0.8834, 0.9328], ["O", 0.4821, 0.4943, 0.6381], ["Dy", 0.0106, 0.8038, 0.8667], ["Er", 0.8468, 0.8483, 0.9308], ["Dy", 0.0971, 0.0908, 0.7381], ["Dy", 0.3518, 0.6384, 0.7302], ["O", 0.851, 0.5808, 0.851], ["O", 0.7695, 0.0018, 0.9118], ["Dy", 0.6533, 0.6351, 0.6677], ["O", 0.7546, 0.4281, 0.7489], ["O", 0.2944, 0.1033, 0.762], ["Dy", 0.9436, 0.6881, 0.739], ["O", 0.8283, 0.668, 0.9621], ["O", 0.4947, 0.0157, 0.6404], ["O", 0.3464, 0.6862, 0.9629], ["O", 0.2059, 0.4775, 0.7872], ["O", 0.0154, 1.0, 0.9617], ["O", 0.6097, 0.4304, 0.9055], ["O", 0.9064, 0.8709, 0.7571], ["Er", 0.3724, 0.153, 0.8071], ["O", 0.3724, 0.7059, 0.9002], ["Er", 0.7609, 0.2054, 0.7404], ["Dy", 0.2486, 0.5104, 0.8777], ["Er", 0.4899, 0.1865, 0.6681], ["Dy", 0.174, 0.6695, 0.9331], ["Er", 0.6368, 0.5502, 0.8645], ["O", 0.2564, 0.9687, 0.8441], ["Dy", 0.1723, 0.1681, 0.8667], ["O", 0.3857, 0.959, 0.9075], ["O", 0.1504, 0.3271, 0.6403], ["O", 0.6658, 0.821, 0.6403], ["Er", 0.923, 0.4316, 0.8634], ["O", 0.9613, 0.6722, 0.7883], ["O", 0.3563, 0.6885, 0.6401], ["Dy", 0.3398, 0.9559, 0.7346], ["O", 0.5071, 0.375, 0.7849], ["O", 0.8904, 0.3662, 0.8124], ["O", 0.662, 0.3368, 0.964], ["O", 0.9545, 0.183, 0.7595], ["Dy", 0.5006, 0.3252, 0.7371], ["O", 0.5481, 0.0934, 0.787], ["O", 0.1284, 0.9104, 0.7168], ["Dy", 0.733, 0.846, 0.728], ["O", 0.3287, 0.1785, 0.9622], ["O", 0.5107, 0.0114, 0.9643], ["O", 0.3921, 0.7455, 0.8203]]}, "structure_after_r2scan": {"lattice_angstrom": [[9.228, 5.328, 0.0], [-9.228, 5.328, 0.0], [0.0, 0.0, 45.364]], "sites_fractional": [["Si", 0.9955, 0.4932, 0.6051], ["Si", 0.1654, 0.8299, 0.6068], ["Si", 0.9993, 0.999, 0.6052], ["Si", 0.1619, 0.3306, 0.6043], ["Si", 0.3388, 0.6697, 0.604], ["Si", 0.3289, 0.1679, 0.6046], ["Si", 0.4966, 0.4969, 0.6031], ["Si", 0.6695, 0.8303, 0.6041], ["Si", 0.498, 0.0036, 0.6039], ["Si", 0.6659, 0.3318, 0.6037], ["Si", 0.8368, 0.6661, 0.605], ["Si", 0.8247, 0.1585, 0.6039], ["C", 0.166, 0.6636, 0.592], ["C", 0.329, 0.9989, 0.5915], ["C", 0.1639, 0.166, 0.5905], ["C", 0.3304, 0.4987, 0.5905], ["C", 0.5034, 0.8368, 0.5907], ["C", 0.4983, 0.3311, 0.5903], ["C", 0.6672, 0.6631, 0.5906], ["C", 0.8331, 0.9968, 0.5902], ["C", 0.664, 0.166, 0.5896], ["C", 0.8332, 0.499, 0.5908], ["C", 0.0012, 0.8329, 0.5914], ["C", 0.9949, 0.3282, 0.5908], ["Si", 0.1662, 0.666, 0.5494], ["Si", 0.332, 0.9996, 0.5492], ["Si", 0.166, 0.1663, 0.5488], ["Si", 0.3323, 0.4995, 0.5487], ["Si", 0.501, 0.8344, 0.5488], ["Si", 0.4996, 0.3326, 0.5486], ["Si", 0.6673, 0.6661, 0.5488], ["Si", 0.8335, 0.9993, 0.5487], ["Si", 0.6662, 0.1665, 0.5484], ["Si", 0.8334, 0.4999, 0.5489], ["Si", 0.0004, 0.8334, 0.5493], ["Si", 0.999, 0.3323, 0.5489], ["C", 0.1667, 0.5, 0.5348], ["C", 0.3333, 0.8333, 0.5348], ["C", 0.1667, 1.0, 0.5348], ["C", 0.3333, 0.3333, 0.5348], ["C", 0.5, 0.6667, 0.5348], ["C", 0.5, 0.1667, 0.5348], ["C", 0.6667, 0.5, 0.5348], ["C", 0.8333, 0.8333, 0.5348], ["C", 0.6667, 1.0, 0.5348], ["C", 0.8333, 0.3333, 0.5348], ["C", 0.0, 0.6667, 0.5348], ["C", 0.0, 0.1667, 0.5348], ["Si", 0.1667, 0.5, 0.4931], ["Si", 0.3333, 0.8333, 0.4931], ["Si", 0.1667, 1.0, 0.4931], ["Si", 0.3333, 0.3333, 0.4931], ["Si", 0.5, 0.6667, 0.4931], ["Si", 0.5, 0.1667, 0.4931], ["Si", 0.6667, 0.5, 0.4931], ["Si", 0.8333, 0.8333, 0.4931], ["Si", 0.6667, 1.0, 0.4931], ["Si", 0.8333, 0.3333, 0.4931], ["Si", 0.0, 0.6667, 0.4931], ["Si", 0.0, 0.1667, 0.4931], ["C", 0.1667, 0.6667, 0.4792], ["C", 0.3333, 0.0, 0.4792], ["C", 0.1667, 0.1667, 0.4792], ["C", 0.3333, 0.5, 0.4792], ["C", 0.5, 0.8333, 0.4792], ["C", 0.5, 0.3333, 0.4792], ["C", 0.6667, 0.6667, 0.4792], ["C", 0.8333, 0.0, 0.4792], ["C", 0.6667, 0.1667, 0.4792], ["C", 0.8333, 0.5, 0.4792], ["C", 0.0, 0.8333, 0.4792], ["C", 0.0, 0.3333, 0.4792], ["Si", 0.1667, 0.6667, 0.4376], ["Si", 0.3333, 0.0, 0.4376], ["Si", 0.1667, 0.1667, 0.4376], ["Si", 0.3333, 0.5, 0.4376], ["Si", 0.5, 0.8333, 0.4376], ["Si", 0.5, 0.3333, 0.4376], ["Si", 0.6667, 0.6667, 0.4376], ["Si", 0.8333, 0.0, 0.4376], ["Si", 0.6667, 0.1667, 0.4376], ["Si", 0.8333, 0.5, 0.4376], ["Si", 0.0, 0.8333, 0.4376], ["Si", 0.0, 0.3333, 0.4376], ["C", 1.0, 0.5, 0.4238], ["C", 0.1667, 0.8333, 0.4238], ["C", 0.0, 0.0, 0.4238], ["C", 0.1667, 0.3333, 0.4238], ["C", 0.3333, 0.6667, 0.4238], ["C", 0.3333, 0.1667, 0.4238], ["C", 0.5, 0.5, 0.4238], ["C", 0.6667, 0.8333, 0.4238], ["C", 0.5, 1.0, 0.4238], ["C", 0.6667, 0.3333, 0.4238], ["C", 0.8333, 0.6667, 0.4238], ["C", 0.8333, 0.1667, 0.4238], ["Si", 1.0, 0.5, 0.3821], ["Si", 0.1667, 0.8333, 0.3821], ["Si", 0.0, 0.0, 0.3821], ["Si", 0.1667, 0.3333, 0.3821], ["Si", 0.3333, 0.6667, 0.3821], ["Si", 0.3333, 0.1667, 0.3821], ["Si", 0.5, 0.5, 0.3821], ["Si", 0.6667, 0.8333, 0.3821], ["Si", 0.5, 1.0, 0.3821], ["Si", 0.6667, 0.3333, 0.3821], ["Si", 0.8333, 0.6667, 0.3821], ["Si", 0.8333, 0.1667, 0.3821], ["C", 0.1667, 0.6667, 0.3682], ["C", 0.3333, 0.0, 0.3682], ["C", 0.1667, 0.1667, 0.3682], ["C", 0.3333, 0.5, 0.3682], ["C", 0.5, 0.8333, 0.3682], ["C", 0.5, 0.3333, 0.3682], ["C", 0.6667, 0.6667, 0.3682], ["C", 0.8333, 0.0, 0.3682], ["C", 0.6667, 0.1667, 0.3682], ["C", 0.8333, 0.5, 0.3682], ["C", 0.0, 0.8333, 0.3682], ["C", 0.0, 0.3333, 0.3682], ["H", 0.1667, 0.6667, 0.3446], ["H", 0.3333, 0.0, 0.3446], ["H", 0.1667, 0.1667, 0.3446], ["H", 0.3333, 0.5, 0.3446], ["H", 0.5, 0.8333, 0.3446], ["H", 0.5, 0.3333, 0.3446], ["H", 0.6667, 0.6667, 0.3446], ["H", 0.8333, 0.0, 0.3446], ["H", 0.6667, 0.1667, 0.3446], ["H", 0.8333, 0.5, 0.3446], ["H", 0.0, 0.8333, 0.3446], ["H", 0.0, 0.3333, 0.3446], ["Si", 0.0011, 0.5031, 0.9992], ["Si", 0.1678, 0.8331, 0.9996], ["Si", 0.0003, 0.9972, 0.998], ["Si", 0.1673, 0.3355, 0.0079], ["Si", 0.3368, 0.6729, 0.9986], ["Si", 0.3358, 0.1701, 0.9999], ["Si", 0.5007, 0.5025, 0.9996], ["Si", 0.6702, 0.8317, 0.9996], ["Si", 0.5019, 0.0025, 0.9977], ["Si", 0.6616, 0.3325, 0.9988], ["Si", 0.8304, 0.6638, 0.9995], ["Si", 0.8361, 0.1683, 0.9982], ["C", 0.1684, 0.6675, 0.0134], ["C", 0.3347, 0.002, 0.0129], ["C", 0.1655, 0.166, 0.0132], ["C", 0.3339, 0.5039, 0.0136], ["C", 0.5038, 0.8361, 0.0129], ["C", 0.4988, 0.3351, 0.0141], ["C", 0.6665, 0.6663, 0.0143], ["C", 0.8361, 0.0013, 0.0125], ["C", 0.6684, 0.1682, 0.0123], ["C", 0.8325, 0.4982, 0.0132], ["C", 1.0, 0.8324, 0.0131], ["C", 0.0, 0.3355, 0.0137], ["Si", 0.1669, 0.667, 0.055], ["Si", 0.3343, 0.0005, 0.0548], ["Si", 0.1661, 0.1655, 0.056], ["Si", 0.3339, 0.5015, 0.0561], ["Si", 0.5006, 0.8342, 0.0547], ["Si", 0.5004, 0.3336, 0.0553], ["Si", 0.6669, 0.6664, 0.0553], ["Si", 0.8334, 0.9996, 0.0546], ["Si", 0.6666, 0.1662, 0.0544], ["Si", 0.8331, 0.4999, 0.0549], ["Si", 0.9993, 0.8327, 0.0548], ["Si", 0.9991, 0.3338, 0.0561], ["C", 0.1667, 0.5, 0.0693], ["C", 0.3333, 0.8333, 0.0693], ["C", 0.1667, 1.0, 0.0693], ["C", 0.3333, 0.3333, 0.0693], ["C", 0.5, 0.6667, 0.0693], ["C", 0.5, 0.1667, 0.0693], ["C", 0.6667, 0.5, 0.0693], ["C", 0.8333, 0.8333, 0.0693], ["C", 0.6667, 1.0, 0.0693], ["C", 0.8333, 0.3333, 0.0693], ["C", 0.0, 0.6667, 0.0693], ["C", 0.0, 0.1667, 0.0693], ["Si", 0.1667, 0.5, 0.111], ["Si", 0.3333, 0.8333, 0.111], ["Si", 0.1667, 1.0, 0.111], ["Si", 0.3333, 0.3333, 0.111], ["Si", 0.5, 0.6667, 0.111], ["Si", 0.5, 0.1667, 0.111], ["Si", 0.6667, 0.5, 0.111], ["Si", 0.8333, 0.8333, 0.111], ["Si", 0.6667, 1.0, 0.111], ["Si", 0.8333, 0.3333, 0.111], ["Si", 0.0, 0.6667, 0.111], ["Si", 0.0, 0.1667, 0.111], ["C", 0.1667, 0.6667, 0.1249], ["C", 0.3333, 0.0, 0.1249], ["C", 0.1667, 0.1667, 0.1249], ["C", 0.3333, 0.5, 0.1249], ["C", 0.5, 0.8333, 0.1249], ["C", 0.5, 0.3333, 0.1249], ["C", 0.6667, 0.6667, 0.1249], ["C", 0.8333, 0.0, 0.1249], ["C", 0.6667, 0.1667, 0.1249], ["C", 0.8333, 0.5, 0.1249], ["C", 0.0, 0.8333, 0.1249], ["C", 0.0, 0.3333, 0.1249], ["Si", 0.1667, 0.6667, 0.1665], ["Si", 0.3333, 0.0, 0.1665], ["Si", 0.1667, 0.1667, 0.1665], ["Si", 0.3333, 0.5, 0.1665], ["Si", 0.5, 0.8333, 0.1665], ["Si", 0.5, 0.3333, 0.1665], ["Si", 0.6667, 0.6667, 0.1665], ["Si", 0.8333, 0.0, 0.1665], ["Si", 0.6667, 0.1667, 0.1665], ["Si", 0.8333, 0.5, 0.1665], ["Si", 0.0, 0.8333, 0.1665], ["Si", 0.0, 0.3333, 0.1665], ["C", 1.0, 0.5, 0.1803], ["C", 0.1667, 0.8333, 0.1803], ["C", 0.0, 0.0, 0.1803], ["C", 0.1667, 0.3333, 0.1803], ["C", 0.3333, 0.6667, 0.1803], ["C", 0.3333, 0.1667, 0.1803], ["C", 0.5, 0.5, 0.1803], ["C", 0.6667, 0.8333, 0.1803], ["C", 0.5, 1.0, 0.1803], ["C", 0.6667, 0.3333, 0.1803], ["C", 0.8333, 0.6667, 0.1803], ["C", 0.8333, 0.1667, 0.1803], ["Si", 1.0, 0.5, 0.222], ["Si", 0.1667, 0.8333, 0.222], ["Si", 0.0, 0.0, 0.222], ["Si", 0.1667, 0.3333, 0.222], ["Si", 0.3333, 0.6667, 0.222], ["Si", 0.3333, 0.1667, 0.222], ["Si", 0.5, 0.5, 0.222], ["Si", 0.6667, 0.8333, 0.222], ["Si", 0.5, 1.0, 0.222], ["Si", 0.6667, 0.3333, 0.222], ["Si", 0.8333, 0.6667, 0.222], ["Si", 0.8333, 0.1667, 0.222], ["C", 0.1667, 0.6667, 0.2359], ["C", 0.3333, 0.0, 0.2359], ["C", 0.1667, 0.1667, 0.2359], ["C", 0.3333, 0.5, 0.2359], ["C", 0.5, 0.8333, 0.2359], ["C", 0.5, 0.3333, 0.2359], ["C", 0.6667, 0.6667, 0.2359], ["C", 0.8333, 0.0, 0.2359], ["C", 0.6667, 0.1667, 0.2359], ["C", 0.8333, 0.5, 0.2359], ["C", 0.0, 0.8333, 0.2359], ["C", 0.0, 0.3333, 0.2359], ["H", 0.1667, 0.6667, 0.2595], ["H", 0.3333, 0.0, 0.2595], ["H", 0.1667, 0.1667, 0.2595], ["H", 0.3333, 0.5, 0.2595], ["H", 0.5, 0.8333, 0.2595], ["H", 0.5, 0.3333, 0.2595], ["H", 0.6667, 0.6667, 0.2595], ["H", 0.8333, 0.0, 0.2595], ["H", 0.6667, 0.1667, 0.2595], ["H", 0.8333, 0.5, 0.2595], ["H", 0.0, 0.8333, 0.2595], ["H", 0.0, 0.3333, 0.2595], ["O", 0.6042, 0.0183, 0.8656], ["O", 0.173, 0.8304, 0.9638], ["O", 0.0802, 0.4655, 0.9038], ["O", 0.366, 0.155, 0.9022], ["Dy", 0.1775, 0.6211, 0.6703], ["Dy", 0.5715, 0.2009, 0.8836], ["O", 0.6463, 0.9703, 0.7401], ["Dy", 0.7258, 0.144, 0.8268], ["Er", 0.3742, 0.8518, 0.8622], ["O", 0.5522, 0.682, 0.7634], ["O", 0.9611, 0.2075, 0.854], ["Dy", 0.823, 0.4263, 0.6781], ["O", 0.9643, 0.6907, 0.9159], ["O", 0.8618, 0.264, 0.6983], ["O", 0.4453, 0.4957, 0.8518], ["O", 0.8029, 0.1373, 0.6395], ["O", 0.696, 0.6155, 0.8148], ["O", 0.6308, 0.2924, 0.8384], ["Er", 0.8275, 0.9653, 0.8663], ["O", 0.6653, 0.3273, 0.64], ["Dy", 0.4501, 0.5021, 0.8039], ["O", 0.4859, 0.506, 0.9645], ["O", 0.9489, 0.0091, 0.7016], ["Er", 0.0168, 0.8523, 0.6741], ["O", 0.2595, 0.2414, 0.8179], ["O", 0.1611, 0.8196, 0.6433], ["O", 0.0067, 0.6096, 0.6973], ["O", 0.047, 0.9864, 0.8989], ["O", 0.7769, 0.7552, 0.8831], ["Er", 0.2028, 0.9963, 0.9328], ["O", 0.5671, 0.7222, 0.6986], ["Dy", 0.9517, 0.2251, 0.9205], ["O", 0.0002, 0.002, 0.6416], ["O", 0.0023, 0.5027, 0.963], ["Dy", 0.4308, 0.3503, 0.9312], ["O", 0.9867, 0.4804, 0.6416], ["O", 0.7545, 0.948, 0.8146], ["O", 0.8258, 0.7101, 0.7044], ["O", 0.8607, 0.1861, 0.9629], ["O", 0.5377, 0.1403, 0.7124], ["Dy", 0.9642, 0.1707, 0.6694], ["Er", 0.5543, 0.8702, 0.7854], ["Er", 0.1832, 0.6397, 0.802], ["O", 0.005, 0.9425, 0.8409], ["O", 0.8472, 0.6694, 0.6419], ["Er", 0.3266, 0.3669, 0.6719], ["O", 0.2344, 0.3165, 0.9034], ["O", 0.7984, 0.2953, 0.9001], ["O", 0.6818, 0.827, 0.9634], ["O", 0.1646, 0.6185, 0.8513], ["O", 0.5846, 0.4091, 0.6895], ["O", 0.3031, 0.2272, 0.7077], ["Dy", 0.0667, 0.2608, 0.8046], ["O", 0.3526, 0.7943, 0.6988], ["O", 0.3266, 0.1823, 0.6411], ["Er", 0.772, 0.4615, 0.7999], ["O", 0.317, 0.7649, 0.7619], ["Er", 0.878, 0.8196, 0.8046], ["Dy", 0.8143, 0.4725, 0.9343], ["O", 0.2446, 0.4836, 0.6967], ["Dy", 0.5331, 0.8677, 0.6671], ["Dy", 0.5526, 0.8711, 0.9343], ["O", 0.4868, 0.4927, 0.6391], ["Dy", 0.0297, 0.7853, 0.8737], ["Er", 0.8505, 0.8269, 0.9316], ["Dy", 0.1182, 0.0816, 0.7379], ["Dy", 0.3801, 0.6437, 0.7296], ["O", 0.8762, 0.5733, 0.8513], ["O", 0.7845, 0.9912, 0.9118], ["Dy", 0.662, 0.6305, 0.6689], ["O", 0.7719, 0.4103, 0.7487], ["O", 0.3231, 0.1028, 0.7608], ["Dy", 0.961, 0.6844, 0.7389], ["O", 0.8192, 0.6565, 0.9637], ["O", 0.4947, 0.0159, 0.6404], ["O", 0.3456, 0.6844, 0.9626], ["O", 0.2311, 0.4746, 0.7904], ["O", 0.0133, 0.9941, 0.9616], ["O", 0.6242, 0.4231, 0.9024], ["O", 0.9294, 0.8676, 0.7589], ["Er", 0.4118, 0.158, 0.8057], ["O", 0.3991, 0.7173, 0.9003], ["Er", 0.7919, 0.2032, 0.7425], ["Dy", 0.2845, 0.5142, 0.8791], ["Er", 0.4875, 0.1819, 0.6677], ["Dy", 0.1773, 0.6691, 0.9316], ["Er", 0.6671, 0.5521, 0.8631], ["O", 0.3274, 0.0247, 0.8462], ["Dy", 0.2115, 0.1449, 0.8667], ["O", 0.2407, 0.8537, 0.8997], ["O", 0.1539, 0.3255, 0.6411], ["O", 0.6709, 0.817, 0.6404], ["Er", 0.9512, 0.4269, 0.8633], ["O", 0.9812, 0.6644, 0.7886], ["O", 0.3614, 0.6882, 0.6401], ["Dy", 0.3564, 0.9477, 0.7336], ["O", 0.5343, 0.3709, 0.7838], ["O", 0.9142, 0.362, 0.8119], ["O", 0.644, 0.3342, 0.9633], ["O", 0.9787, 0.1783, 0.7606], ["Dy", 0.5216, 0.3116, 0.7362], ["O", 0.5856, 0.0959, 0.7889], ["O", 0.1396, 0.8955, 0.7173], ["Dy", 0.7554, 0.8476, 0.7298], ["O", 0.326, 0.1739, 0.9639], ["O", 0.5027, 0.0002, 0.9616], ["O", 0.401, 0.7698, 0.8193]]}, "definitions": "The barrier for holes is the channel's valence edge less the insulator's, and that for electrons is the insulator's conduction edge less the channel's. By our own rule, the glass's valence edge passes over one filled level for every 20 anions, which in oxides usually puts it 0.2 to 0.7 eV under the highest, and with nitrogen can put it further. Its conduction edge passes over up to as many empty levels that are spread over fewer than ten atoms.", "run_times": ["r²SCAN and HSE06 on the channel's crystal in our DFT code (8 atoms): 8 s on 16 vCPUs (Intel Xeon).", "melt, quench and vibrations of the glass with PET-MAD, 6 runs (100 atoms): 911 to 1,577 s each on 4 vCPUs (AMD EPYC, Intel Xeon).", "r²SCAN relaxation of the glass in our DFT code, 6 runs (100 atoms): 130 to 824 s each on 16 vCPUs (Intel Xeon).", "levels of the glass in our DFT code, once with HSE06 and twice with dielectric-dependent PBE0, 6 runs (100 atoms): 426 to 538 s each on 16 vCPUs (Intel Xeon).", "melt and quench of the insulator on the channel with PET-MAD, 10 runs (275 atoms): 798 to 2,029 s each on 16 vCPUs (AMD EPYC, Intel Xeon).", "r²SCAN relaxation of the stack in our DFT code, 10 runs (371 atoms): 338 to 924 s each on 16 vCPUs (Intel Xeon)."]}